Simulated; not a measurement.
{"formula": "TaVRu", "space_group": "I4mm", "property": "magnetic moments under pressure", "method": {"name": "r²SCAN, from cells of slightly less and more volume with the shape and atoms relaxed, at 0 K", "program": "dft", "known_error": "In our tests of r²SCAN on three strongly magnetic metals, the net moment's fall with pressure was within 12% of the measured one in two of them, but three times too small in YFe₂, and in 29 crystals whose d ln m/d ln V was 1 or more, another meta-GGA found no magnetic order in half, and typically differed by a factor of two in the rest."}, "notes": ["The values leave out spin–orbit coupling."], "caution": "The crystal's structure or ground state is in some doubt; see the notes after the results.", "values": {"log_moment_slope_with_log_volume": 7.36, "hydrostatic_bulk_modulus_GPa": 240}, "structure": {"cell": {"a": 3.084, "c": 9.398}, "sites": [["Ta", "2a", 0, 0, 0], ["V", "2a", 0, 0, 0.3312], ["Ru", "2a", 0, 0, 0.6714]], "relaxed_in": "r²SCAN", "starting_structure": "a calculated one from the Alexandria database"}, "ground_state": {"method": "r²SCAN", "program": "dft", "energy_above_hull_meV_per_atom": 56, "magnetic_order": "antiferromagnetic", "kind_of_order_is_decided_in_this_method": false}, "notes_on_the_results": {"notes": ["With 2% less and more volume (steps of 0.02 in ln V), and the shape and atoms relaxed, in the same magnetic order, the pressure changes by +5.03 and −4.58 GPa, which is a bulk modulus of 240 GPa. Each 1% of volume changes a by 0.32% and c by 0.35%.", "The integral of the spin density's size, which is 0.25 μB per atom, changes by −13.88% when squeezed and by +15.55% when stretched, so d ln m/d ln V is 7.36.", "The remaining notes are on the crystal's structure and ground state.", "The magnetic order is undecided, since the lowest states are too close to rank with confidence. DFT often gives a metal weak moments that the real one lacks, so this one's may not be real."]}, "run_times": {"this_property": ["r²SCAN relaxation in a fixed cell, 5 runs (6 atoms, 972 k-points, spin-polarised): from 9 s (3 steps) to 18 s (2 steps) on 16 vCPUs, summing to 69 s."]}}